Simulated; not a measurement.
{"material": "amorphous Ta₀.₉B₀.₁O₂.₄ on Si", "family": "amorphous insulators on silicon, germanium and other cubic channels", "design": {"channel": "Si", "host": "Ta", "guest": "B", "share": 0.1, "nitrogen": 0}, "what": "one cell of amorphous Ta₀.₉B₀.₁O₂.₄", "formula": "Ta27B3O72", "method": "Quenched from the melt with the learned potential PET-MAD, which also gave the vibrations, and relaxed with its cell in r²SCAN (our DFT code). The gap with vibrations is from one snapshot, so its difference from the gap at rest is noisy. A gap is at Γ. It passes over one filled level for every 20 anions, and up to as many empty ones that are spread over fewer than ten atoms. The optical permittivity is from r²SCAN in VASP.", "check_against_measurements": {"summary": "This method failed its check, against internal photoemission from one group on 12 channels and photoemission from seven groups on silicon. Between channels, a change in the insulator's conduction edge over the channel's valence edge was 0.68 eV off (root mean square), where 0.5 was allowed and predicting no change gives 0.70. A change of insulator was 0.69 eV off for electrons, against 0.64, and 0.87 for holes, against 0.92. Without silica, both were about twice as far off as predicting no change. Against internal photoemission, the conduction edges of insulators other than silica lay 0.5 eV too low on silicon, on average, and 0.5 eV too high on germanium. Barriers for holes were 0.7 eV too high on average, and Al₂O₃'s and HfO₂'s on silicon 0.9 to 2.3 eV too high. Nine of the alloy channels weren't compared, SiGe among them. The channel's gap, which the barrier for electrons subtracts, is unchecked, as are the density, the permittivity and the bonds.", "properties": {}}, "caveats": ["By our own rule, a cell is partly crystallised if its cations' strongest Bragg peak is over half a perfect crystal's. Glassy ones have 0.15 to 0.4 of it, and some lie between.", "The hybrid's gaps of these glasses can miss those of real films by about 2 eV either way. Silica's is 9.9 eV against a measured 8.9 (Afanas'ev and Stesmans, 2000)."], "quench_ps": 14.1, "partly_crystallised": false, "density_g_cm3": 6.133, "optical_permittivity_zz": 3.671, "gap_ev": {"r2scan": 4.024, "hse06": 5.09, "dielectric_dependent_pbe0": 6.066, "dielectric_dependent_pbe0_with_vibrations": 5.793}, "cations": {"B": {"anions_around": 3.0, "median_bond_angstrom": 1.37}, "Ta": {"anions_around": 5.519, "median_bond_angstrom": 1.944}}, "largest_force_left_ev_angstrom": 0.038, "structure_from_learned_potential": {"lattice_angstrom": [[11.726, 0.0, 0.0], [0.0, 11.726, 0.0], [0.0, 0.0, 11.726]], "sites_fractional": [["O", 0.6102, 0.6691, 0.0353], ["Ta", 0.7376, 0.4474, 0.8305], ["Ta", 0.8649, 0.2799, 0.6042], ["Ta", 0.4989, 0.1856, 0.1804], ["O", 0.2077, 0.5745, 0.1528], ["O", 0.222, 0.9357, 0.2832], ["O", 0.9473, 0.881, 0.9348], ["Ta", 0.12, 0.2428, 0.7601], ["Ta", 0.8126, 0.1725, 0.1881], ["O", 0.3363, 0.1925, 0.1092], ["O", 0.5457, 0.1816, 0.016], ["O", 0.8917, 0.2542, 0.0682], ["Ta", 0.5108, 0.2209, 0.8648], ["Ta", 0.4016, 0.503, 0.8626], ["O", 0.3612, 0.9382, 0.6015], ["O", 0.0616, 0.8358, 0.4957], ["O", 0.6445, 0.3203, 0.8585], ["O", 0.186, 0.0829, 0.7394], ["Ta", 0.3757, 0.7943, 0.669], ["O", 0.9463, 0.7718, 0.7237], ["Ta", 0.0848, 0.8399, 0.3327], ["B", 0.5175, 0.7122, 0.095], ["O", 0.7342, 0.8067, 0.8925], ["O", 0.4773, 0.8196, 0.076], ["O", 0.0497, 0.8423, 0.1588], ["O", 0.4489, 0.2188, 0.3345], ["O", 0.9666, 0.2361, 0.7453], ["O", 0.2827, 0.7701, 0.1339], ["O", 0.3091, 0.9569, 0.033], ["Ta", 0.9921, 0.9534, 0.0682], ["O", 0.4259, 0.689, 0.5537], ["O", 0.3741, 0.1256, 0.8794], ["Ta", 0.3577, 0.9044, 0.2065], ["O", 0.7211, 0.4682, 0.0348], ["O", 0.6581, 0.1461, 0.2155], ["O", 0.2199, 0.7553, 0.6416], ["O", 0.0876, 0.5938, 0.7275], ["Ta", 0.4654, 0.2891, 0.4783], ["O", 0.3647, 0.5627, 0.3842], ["O", 0.1933, 0.7148, 0.3462], ["O", 0.2511, 0.5037, 0.9288], ["O", 0.9975, 0.9793, 0.33], ["Ta", 0.0257, 0.1123, 0.4143], ["O", 0.4705, 0.4696, 0.0052], ["O", 0.1882, 0.7208, 0.9469], ["O", 0.9011, 0.1707, 0.314], ["Ta", 0.3161, 0.655, 0.2633], ["O", 0.9169, 0.515, 0.2057], ["O", 0.782, 0.3424, 0.2204], ["B", 0.1426, 0.4998, 0.6957], ["O", 0.4289, 0.6753, 0.9165], ["O", 0.9757, 0.6476, 0.9613], ["Ta", 0.8829, 0.4152, 0.0742], ["O", 0.2001, 0.4967, 0.588], ["O", 0.5818, 0.3842, 0.4052], ["O", 0.1698, 0.2271, 0.9148], ["O", 0.4606, 0.0281, 0.2102], ["O", 0.1448, 0.403, 0.7587], ["O", 0.5882, 0.2127, 0.5543], ["Ta", 0.1452, 0.362, 0.474], ["O", 0.7933, 0.3133, 0.4649], ["O", 0.4164, 0.3474, 0.818], ["O", 0.5416, 0.3507, 0.1758], ["O", 0.0022, 0.3661, 0.552], ["O", 0.3333, 0.8572, 0.8185], ["Ta", 0.2625, 0.1176, 0.9939], ["Ta", 0.3265, 0.7967, 0.9663], ["Ta", 0.1347, 0.5725, 0.0122], ["O", 0.4072, 0.7916, 0.307], ["O", 0.0962, 0.4752, 0.3661], ["O", 0.7508, 0.1764, 0.6637], ["Ta", 0.612, 0.6989, 0.8629], ["O", 0.1159, 0.2404, 0.371], ["O", 0.9397, 0.1362, 0.5405], ["Ta", 0.5839, 0.4932, 0.1209], ["O", 0.3795, 0.1729, 0.565], ["Ta", 0.0616, 0.7233, 0.6169], ["O", 0.0046, 0.6206, 0.515], ["O", 0.4757, 0.4307, 0.5846], ["Ta", 0.8861, 0.7407, 0.8691], ["O", 0.3584, 0.5766, 0.721], ["O", 0.9672, 0.7241, 0.315], ["Ta", 0.7249, 0.4201, 0.354], ["O", 0.8234, 0.5319, 0.42], ["O", 0.874, 0.4212, 0.9069], ["O", 0.1074, 0.0551, 0.0409], ["O", 0.7918, 0.4072, 0.6879], ["O", 0.4692, 0.6295, 0.1652], ["O", 0.7686, 0.6194, 0.8244], ["Ta", 0.2639, 0.0742, 0.6002], ["O", 0.3127, 0.3691, 0.4618], ["O", 0.1631, 0.0443, 0.4827], ["O", 0.5682, 0.136, 0.7415], ["Ta", 0.9643, 0.5711, 0.3539], ["Ta", 0.3657, 0.5354, 0.5524], ["B", 0.6367, 0.1732, 0.6513], ["O", 0.1764, 0.2406, 0.6014], ["O", 0.8609, 0.0283, 0.1239], ["O", 0.5332, 0.7729, 0.7466], ["O", 0.661, 0.5381, 0.2567], ["O", 0.58, 0.5391, 0.823], ["O", 0.0406, 0.4437, 0.0402]]}, "structure_after_r2scan": {"lattice_angstrom": [[11.508, 0.072, 0.007], [0.072, 12.13, 0.158], [0.007, 0.158, 11.776]], "sites_fractional": [["O", 0.6064, 0.6577, 0.0346], ["Ta", 0.7409, 0.4494, 0.8314], ["Ta", 0.8724, 0.2894, 0.6051], ["Ta", 0.4981, 0.179, 0.1832], ["O", 0.2085, 0.5825, 0.154], ["O", 0.2161, 0.9326, 0.2811], ["O", 0.9378, 0.8748, 0.9279], ["Ta", 0.1305, 0.248, 0.7581], ["Ta", 0.8129, 0.1734, 0.1843], ["O", 0.3344, 0.1811, 0.1062], ["O", 0.5546, 0.1812, 0.0194], ["O", 0.8985, 0.2596, 0.0694], ["Ta", 0.5191, 0.2234, 0.8704], ["Ta", 0.3963, 0.4982, 0.8649], ["O", 0.3639, 0.9436, 0.6036], ["O", 0.0599, 0.8242, 0.4945], ["O", 0.6496, 0.3247, 0.8606], ["O", 0.1977, 0.0919, 0.7424], ["Ta", 0.3742, 0.8041, 0.6716], ["O", 0.9414, 0.7647, 0.7214], ["Ta", 0.0754, 0.8402, 0.3294], ["B", 0.5156, 0.7033, 0.0944], ["O", 0.7243, 0.7967, 0.8942], ["O", 0.4773, 0.8089, 0.0715], ["O", 0.032, 0.8591, 0.1614], ["O", 0.46, 0.212, 0.3359], ["O", 0.9747, 0.2422, 0.7459], ["O", 0.2759, 0.7756, 0.1338], ["O", 0.3137, 0.9538, 0.0307], ["Ta", 0.9843, 0.9566, 0.0512], ["O", 0.4226, 0.6947, 0.562], ["O", 0.3851, 0.1241, 0.88], ["Ta", 0.3541, 0.9044, 0.2029], ["O", 0.7139, 0.463, 0.0373], ["O", 0.6584, 0.1387, 0.2169], ["O", 0.2175, 0.7602, 0.6513], ["O", 0.0959, 0.5867, 0.7169], ["Ta", 0.4739, 0.2928, 0.4732], ["O", 0.3602, 0.5673, 0.3869], ["O", 0.1905, 0.7206, 0.3456], ["O", 0.2401, 0.5063, 0.9282], ["O", 0.9925, 0.9752, 0.3527], ["Ta", 0.0267, 0.1125, 0.4182], ["O", 0.4535, 0.4768, 0.0137], ["O", 0.185, 0.7216, 0.9509], ["O", 0.9038, 0.1624, 0.3081], ["Ta", 0.3133, 0.661, 0.2636], ["O", 0.8907, 0.4958, 0.2321], ["O", 0.7725, 0.3325, 0.2151], ["B", 0.1519, 0.4955, 0.6856], ["O", 0.4224, 0.6734, 0.9129], ["O", 0.9705, 0.649, 0.962], ["Ta", 0.8767, 0.412, 0.0834], ["O", 0.2079, 0.4927, 0.5769], ["O", 0.5934, 0.377, 0.3947], ["O", 0.1778, 0.229, 0.9137], ["O", 0.4572, 0.0243, 0.2093], ["O", 0.1585, 0.4019, 0.7513], ["O", 0.598, 0.2287, 0.5619], ["Ta", 0.1514, 0.3597, 0.4659], ["O", 0.8074, 0.3214, 0.4611], ["O", 0.4168, 0.3468, 0.8308], ["O", 0.5315, 0.3426, 0.1697], ["O", 0.0107, 0.3707, 0.5564], ["O", 0.3315, 0.8596, 0.8201], ["Ta", 0.2664, 0.1127, 0.9869], ["Ta", 0.3259, 0.7949, 0.9675], ["Ta", 0.1308, 0.5779, 0.0157], ["O", 0.4067, 0.791, 0.302], ["O", 0.0937, 0.4761, 0.3657], ["O", 0.7624, 0.1853, 0.6705], ["Ta", 0.6048, 0.6905, 0.864], ["O", 0.1109, 0.2418, 0.3716], ["O", 0.944, 0.1463, 0.5423], ["Ta", 0.5743, 0.4839, 0.1234], ["O", 0.3917, 0.1726, 0.5595], ["Ta", 0.0602, 0.7194, 0.6184], ["O", 0.0026, 0.6196, 0.5163], ["O", 0.4785, 0.4347, 0.5697], ["Ta", 0.8793, 0.7388, 0.8678], ["O", 0.3557, 0.5615, 0.7203], ["O", 0.9655, 0.7179, 0.3104], ["Ta", 0.738, 0.4252, 0.3471], ["O", 0.813, 0.5392, 0.4298], ["O", 0.8758, 0.4255, 0.9141], ["O", 0.1066, 0.0461, 0.0158], ["O", 0.7967, 0.4098, 0.6899], ["O", 0.4636, 0.6273, 0.167], ["O", 0.7648, 0.6171, 0.824], ["Ta", 0.2715, 0.083, 0.6004], ["O", 0.3164, 0.3571, 0.4445], ["O", 0.1682, 0.0485, 0.4863], ["O", 0.5773, 0.1447, 0.7469], ["Ta", 0.9597, 0.5726, 0.3654], ["Ta", 0.3715, 0.5454, 0.5519], ["B", 0.6462, 0.1849, 0.6582], ["O", 0.1855, 0.242, 0.5981], ["O", 0.8604, 0.0411, 0.1057], ["O", 0.5309, 0.769, 0.7456], ["O", 0.6502, 0.5322, 0.2551], ["O", 0.5751, 0.5347, 0.8276], ["O", 0.0329, 0.4593, 0.0634]]}, "run_times": ["r²SCAN and HSE06 on the channel's crystal in our DFT code (8 atoms): 26 s on 16 vCPUs (Intel Xeon).", "melt, quench and vibrations of the glass with PET-MAD, 6 runs (102 atoms): 1,317 to 2,329 s each on 4 vCPUs (AMD EPYC, Intel Xeon).", "r²SCAN relaxation of the glass in our DFT code, 6 runs (102 atoms): 221 to 754 s each on 16 vCPUs (AMD EPYC, Intel Xeon).", "levels of the glass in our DFT code, once with HSE06 and twice with dielectric-dependent PBE0, 6 runs (102 atoms): 272 to 365 s each on 16 vCPUs (AMD EPYC, Intel Xeon).", "melt and quench of the insulator on the channel with PET-MAD, 10 runs (213 atoms): 473 to 894 s each on 16 vCPUs (Intel Xeon).", "r²SCAN relaxation of the stack in our DFT code, 10 runs (213 atoms): 121 to 299 s each on 16 vCPUs (AMD EPYC, Intel Xeon)."]}